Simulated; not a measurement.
{"formula": "RuAuSb6", "space_group": "C2/m", "property": "orbital make-up of the electronic states", "method": {"name": "r²SCAN+rVV10, with Löwdin's projections of the states", "program": "our DFT code", "known_error": "In our tests on 61 crystals, our DFT code and VASP agreed within 0.05 eV on a centre and 1 point on a share nine times in ten, but another choice of orbitals often changes a share by 10 to 60% of itself, and typically moves a centre by 0.1 eV, or by 0.3 for an early metal's d and 0.7 for a metal's p."}, "notes": ["Our DFT code projects the states on free atoms' orbitals, made orthogonal by Löwdin's method, and our own script averages over energy, so counts and shares are approximate.", "A shell's centre is the mean energy of the middle 80% of its filled states, over all its element's atoms, and its marks are the means around their 10% and 90% points. Its count includes its share of the bonds, so a formally empty shell has one too.", "Energies are from the Fermi level, and states are counted down to −12 eV, or −17 for Sb 5s and Sb 5p. A shell may have gaps between its marks, so its centre is a mean and needn't be a level. Weight in a distant band can pull a mark far out, and the centre too.", "Densities of states are of both spins, and are converged to about 5%, except beside narrow peaks and in dips. Those at the Fermi level are averaged over about 0.1 eV, so beside a steep edge they take in its tail.", "The rest of the states lies in shells that aren't named, such as most elements' outer s, or in no orbital, as between the atoms. Most metals' empty p shells aren't projected on, so their neighbours' counts and shares take in part of that weight.", "These states are calculated without spin–orbit coupling, which would split Au 5d and Sb 5p."], "structure": {"cell": {"a": 13.314, "b": 9.42, "c": 9.447, "beta": 134.45}, "sites": [["Ru", "4e", 0.25, 0.25, 0], ["Au", "4f", 0.25, 0.25, 0.5], ["Sb", "4i", 0.1436, 0, 0.2948], ["Sb", "4i", 0.1695, 0, 0.0164], ["Sb", "8j", 0.0098, 0.3474, 0.8541], ["Sb", "8j", 0.1516, 0.1569, 0.6622]], "relaxed_in": "r²SCAN+rVV10", "starting_structure": "a calculated one from the Alexandria database"}, "values": {"filled_shells": {"Ru 4d": {"electrons_per_atom": 7.6, "centre_eV": -2.7, "lower_mark_eV": -5.2, "upper_mark_eV": -1.3}, "Au 5d": {"electrons_per_atom": 9.5, "centre_eV": -5.89, "lower_mark_eV": -7.0, "upper_mark_eV": -4.5}, "Sb 5s": {"electrons_per_atom": 1.7, "centre_eV": -9.8, "lower_mark_eV": -12.1, "upper_mark_eV": -4.8}, "Sb 5p": {"electrons_per_atom": 3.2, "centre_eV": -3.63, "lower_mark_eV": -7.8, "upper_mark_eV": -1.4}}, "states_at_the_fermi_level_per_eV_per_atom": 0.44, "mean_states_per_eV_per_atom_in_ranges_from_the_fermi_level": {"−1.5 to 0 eV": 0.33, "−0.3 to 0 eV": 0.32, "0 to 0.3 eV": 0.43, "0 to 1.5 eV": 0.48}, "shares_at_the_fermi_level_percent": {"Sb 5p": 56, "Ru 4d": 18, "Sb 5s": 13, "Au 5d": 8, "the rest": 5}, "states_at_the_fermi_level_per_eV_per_atom_of_its_element": {"Ru 4d": 0.62, "Au 5d": 0.3, "Sb 5s": 0.074, "Sb 5p": 0.33}}, "ground_state": {"method": "r²SCAN+rVV10", "program": "our DFT code", "energy_above_hull_meV_per_atom": 19, "magnetic_order": "none"}, "notes_on_the_results": {"notes": ["Within 1.5 eV of the Fermi level the density of states, per eV and atom and averaged over about 0.1 eV, is highest (0.87) at the lower end of that range. Within 1.5 eV of the Fermi level it is lowest (0.021) at −0.70 eV."]}, "run_times": {"this_property": ["Our DFT code, r²SCAN+rVV10 single point with density of states (16 atoms, 6×6×6 k-mesh, 10×10×10 k-mesh for the density of states): 3.6 min on 16 vCPUs (Intel Xeon)."]}}